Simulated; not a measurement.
{"series": "Responses to fields and strains: Fluorite oxides with 4 Gd on cation sites and 4 Ta on cation sites, in a cell of 32 formula units, stress-free", "what_changes": "the host", "about": "These values are gathered from the members' own records, and the series may have further members that aren't given here. A pair of members is compared in the methods that have both. The methods disagree on it if two put it in opposite orders, each by more than any stated margin, and it's otherwise too close to tell if one is within that margin. Signs are counted likewise. A percentage is null where the mean size is within the margin. Agreement between methods doesn't show that they're right.", "quantities": [{"quantity": "the polar phase's mean static permittivity", "methods_and_checks": ["DFT, for one domain at 0 K, from structures that the learned potential PET-MAD proposed. Each functional has its own relaxations. Against measurements, the static permittivity of stress-free cells in r²SCAN+rVV10 had errors of −31 to +145% (8 values) in HfO2 and its alloys and −11 to +27% (6 values) in ZrO2 and its alloys."], "members": [{"member": "Hf0.5Zr0.5O2", "r²SCAN+rVV10": 24.7, "r²SCAN": 26.0, "PBEsol": 26.1, "LDA": 24.3, "HSE06": 25.3}, {"member": "HfO2", "r²SCAN+rVV10": 23.0, "r²SCAN": 24.1, "PBEsol": 24.4, "LDA": 22.9, "HSE06": 23.4}, {"member": "ZrO2", "r²SCAN+rVV10": 26.8, "r²SCAN": 28.6, "PBEsol": 28.0, "LDA": 25.9, "HSE06": 28.1}], "agreement": {"margin": 0.3, "all methods": {"on_each_member's_sign": {"agree": 3, "disagree": 0}, "on_each_pair's_order": {"agree": 3, "disagree": 0}}, "r²SCAN against r²SCAN+rVV10": {"on_each_member's_sign": {"agree": 3, "disagree": 0}, "on_each_pair's_order": {"agree": 3, "disagree": 0}, "mean_difference": 1.4, "mean_absolute_difference_as_percent_of_the_mean_size": 5.6, "mean_absolute_difference_in_changes_between_members_as_percent_of_their_mean_size": 18.4}, "PBEsol against r²SCAN+rVV10": {"on_each_member's_sign": {"agree": 3, "disagree": 0}, "on_each_pair's_order": {"agree": 3, "disagree": 0}, "mean_difference": 1.33, "mean_absolute_difference_as_percent_of_the_mean_size": 5.4, "mean_absolute_difference_in_changes_between_members_as_percent_of_their_mean_size": 5.3}, "LDA against r²SCAN+rVV10": {"on_each_member's_sign": {"agree": 3, "disagree": 0}, "on_each_pair's_order": {"agree": 3, "disagree": 0}, "mean_difference": -0.467, "mean_absolute_difference_as_percent_of_the_mean_size": 1.9, "mean_absolute_difference_in_changes_between_members_as_percent_of_their_mean_size": 21.1}, "HSE06 against r²SCAN+rVV10": {"on_each_member's_sign": {"agree": 3, "disagree": 0}, "on_each_pair's_order": {"agree": 3, "disagree": 0}, "mean_difference": 0.767, "mean_absolute_difference_as_percent_of_the_mean_size": 3.1, "mean_absolute_difference_in_changes_between_members_as_percent_of_their_mean_size": 23.7}}}, {"quantity": "the polar phase's e33, in C/m²", "methods_and_checks": ["DFT, for one domain at 0 K, from structures that the learned potential PET-MAD proposed. Each functional has its own relaxations. Signs are for an axis along the polarisation, as counted from the fluorite structure. This quantity wasn't checked against measurements in HfO2 or ZrO2."], "members": [{"member": "Hf0.5Zr0.5O2", "r²SCAN+rVV10": -1.87, "r²SCAN": -1.8, "PBEsol": -1.7, "LDA": -1.87, "HSE06": -1.79}, {"member": "HfO2", "r²SCAN+rVV10": -1.71, "r²SCAN": -1.63, "PBEsol": -1.58, "LDA": -1.72, "HSE06": -1.66}, {"member": "ZrO2", "r²SCAN+rVV10": -2.14, "r²SCAN": -2.22, "PBEsol": -1.88, "LDA": -2.09, "HSE06": -2.28}], "agreement": {"margin": 0.015, "all methods": {"on_each_member's_sign": {"agree": 3, "disagree": 0}, "on_each_pair's_order": {"agree": 3, "disagree": 0}}, "r²SCAN against r²SCAN+rVV10": {"on_each_member's_sign": {"agree": 3, "disagree": 0}, "on_each_pair's_order": {"agree": 3, "disagree": 0}, "mean_difference": 0.0233, "mean_absolute_difference_as_percent_of_the_mean_size": 4.0, "mean_absolute_difference_in_changes_between_members_as_percent_of_their_mean_size": 37.2}, "PBEsol against r²SCAN+rVV10": {"on_each_member's_sign": {"agree": 3, "disagree": 0}, "on_each_pair's_order": {"agree": 3, "disagree": 0}, "mean_difference": 0.187, "mean_absolute_difference_as_percent_of_the_mean_size": 9.8, "mean_absolute_difference_in_changes_between_members_as_percent_of_their_mean_size": 30.2}, "LDA against r²SCAN+rVV10": {"on_each_member's_sign": {"agree": 3, "disagree": 0}, "on_each_pair's_order": {"agree": 3, "disagree": 0}, "mean_difference": 0.0133, "mean_absolute_difference_as_percent_of_the_mean_size": 1.0, "mean_absolute_difference_in_changes_between_members_as_percent_of_their_mean_size": 14.0}, "HSE06 against r²SCAN+rVV10": {"on_each_member's_sign": {"agree": 3, "disagree": 0}, "on_each_pair's_order": {"agree": 3, "disagree": 0}, "mean_difference": -0.00333, "mean_absolute_difference_as_percent_of_the_mean_size": 4.7, "mean_absolute_difference_in_changes_between_members_as_percent_of_their_mean_size": 51.2}}}, {"quantity": "the polar phase's d33 with its plane clamped, in pm/V", "methods_and_checks": ["DFT, for one domain at 0 K, from structures that the learned potential PET-MAD proposed. Each functional has its own relaxations. Signs are for an axis along the polarisation, as counted from the fluorite structure. This quantity wasn't checked against measurements in HfO2 or ZrO2."], "members": [{"member": "Hf0.5Zr0.5O2", "r²SCAN+rVV10": -5.27, "r²SCAN": -5.06, "PBEsol": -4.9, "LDA": -5.27, "HSE06": -4.91}, {"member": "HfO2", "r²SCAN+rVV10": -4.67, "r²SCAN": -4.43, "PBEsol": -4.44, "LDA": -4.71, "HSE06": -4.43}, {"member": "ZrO2", "note": "Its own record lists a doubt. The polar phase's softest strain has a modulus of 77 GPa in r²SCAN+rVV10, 60 GPa in r²SCAN, 74 GPa in PBEsol, 82 GPa in LDA and 47 GPa in HSE06, so the constants d that involve it are uncertain.", "r²SCAN+rVV10": -6.3, "r²SCAN": -6.63, "PBEsol": -5.62, "LDA": -6.09, "HSE06": -6.88}], "agreement": {"margin": 0.05, "all methods": {"on_each_member's_sign": {"agree": 3, "disagree": 0}, "on_each_pair's_order": {"agree": 3, "disagree": 0}}, "r²SCAN against r²SCAN+rVV10": {"on_each_member's_sign": {"agree": 3, "disagree": 0}, "on_each_pair's_order": {"agree": 3, "disagree": 0}, "mean_difference": 0.04, "mean_absolute_difference_as_percent_of_the_mean_size": 4.8, "mean_absolute_difference_in_changes_between_members_as_percent_of_their_mean_size": 35.0}, "PBEsol against r²SCAN+rVV10": {"on_each_member's_sign": {"agree": 3, "disagree": 0}, "on_each_pair's_order": {"agree": 3, "disagree": 0}, "mean_difference": 0.427, "mean_absolute_difference_as_percent_of_the_mean_size": 7.9, "mean_absolute_difference_in_changes_between_members_as_percent_of_their_mean_size": 27.6}, "LDA against r²SCAN+rVV10": {"on_each_member's_sign": {"agree": 3, "disagree": 0}, "on_each_pair's_order": {"agree": 3, "disagree": 0}, "mean_difference": 0.0567, "mean_absolute_difference_as_percent_of_the_mean_size": 1.5, "mean_absolute_difference_in_changes_between_members_as_percent_of_their_mean_size": 15.3}, "HSE06 against r²SCAN+rVV10": {"on_each_member's_sign": {"agree": 3, "disagree": 0}, "on_each_pair's_order": {"agree": 3, "disagree": 0}, "mean_difference": 0.00667, "mean_absolute_difference_as_percent_of_the_mean_size": 7.3, "mean_absolute_difference_in_changes_between_members_as_percent_of_their_mean_size": 57.7}}}, {"quantity": "the tetragonal phase's mean static permittivity", "methods_and_checks": ["DFT, for one domain at 0 K, from structures that the learned potential PET-MAD proposed. Each functional has its own relaxations. Against measurements, the static permittivity of stress-free cells in r²SCAN+rVV10 had errors of −31 to +145% (8 values) in HfO2 and its alloys and −11 to +27% (6 values) in ZrO2 and its alloys."], "members": [{"member": "Hf0.5Zr0.5O2", "note": "In r²SCAN+rVV10, r²SCAN, PBEsol and HSE06 the tetragonal cell has distorted with the cell's own period, and only 71 to 79% of the Hf and Zr that could have eight bonds keep them. That can halve its permittivity.", "r²SCAN+rVV10": 38.5, "r²SCAN": 47.4, "PBEsol": 39.5, "LDA": 34.3, "HSE06": 46.0}, {"member": "HfO2", "note": "In every method the tetragonal cell has distorted with the cell's own period, and only 33 to 71% of the Hf and Zr that could have eight bonds keep them. That can halve its permittivity.", "r²SCAN+rVV10": 38.9, "r²SCAN": 29.4, "PBEsol": 46.5, "LDA": 34.3, "HSE06": 31.9}, {"member": "ZrO2", "r²SCAN+rVV10": 36.4, "r²SCAN": 40.2, "PBEsol": 38.3, "LDA": 34.4, "HSE06": 40.4}], "agreement": {"margin": 0.3, "all methods": {"on_each_member's_sign": {"agree": 3, "disagree": 0}, "on_each_pair's_order": {"agree": 0, "disagree": 2, "too_close_to_tell": 1}}, "r²SCAN against r²SCAN+rVV10": {"on_each_member's_sign": {"agree": 3, "disagree": 0}, "on_each_pair's_order": {"agree": 1, "disagree": 2}, "mean_difference": 1.07, "mean_absolute_difference_as_percent_of_the_mean_size": 19.5, "mean_absolute_difference_in_changes_between_members_as_percent_of_their_mean_size": 736.0}, "PBEsol against r²SCAN+rVV10": {"on_each_member's_sign": {"agree": 3, "disagree": 0}, "on_each_pair's_order": {"agree": 3, "disagree": 0}, "mean_difference": 3.5, "mean_absolute_difference_as_percent_of_the_mean_size": 9.2, "mean_absolute_difference_in_changes_between_members_as_percent_of_their_mean_size": 264.0}, "LDA against r²SCAN+rVV10": {"on_each_member's_sign": {"agree": 3, "disagree": 0}, "on_each_pair's_order": {"agree": 0, "disagree": 0, "too_close_to_tell": 3}, "mean_difference": -3.6, "mean_absolute_difference_as_percent_of_the_mean_size": 9.5, "mean_absolute_difference_in_changes_between_members_as_percent_of_their_mean_size": 104.0}, "HSE06 against r²SCAN+rVV10": {"on_each_member's_sign": {"agree": 3, "disagree": 0}, "on_each_pair's_order": {"agree": 1, "disagree": 2}, "mean_difference": 1.5, "mean_absolute_difference_as_percent_of_the_mean_size": 16.3, "mean_absolute_difference_in_changes_between_members_as_percent_of_their_mean_size": 580.0}}}, {"quantity": "the monoclinic phase's mean static permittivity", "methods_and_checks": ["DFT, for one domain at 0 K, from structures that the learned potential PET-MAD proposed. Each functional has its own relaxations. Against measurements, the static permittivity of stress-free cells in r²SCAN+rVV10 had errors of −31 to +145% (8 values) in HfO2 and its alloys and −11 to +27% (6 values) in ZrO2 and its alloys."], "members": [{"member": "Hf0.5Zr0.5O2", "r²SCAN+rVV10": 19.7, "r²SCAN": 20.2, "PBEsol": 20.6, "LDA": 19.5, "HSE06": 19.4}, {"member": "HfO2", "r²SCAN+rVV10": 18.7, "r²SCAN": 19.2, "PBEsol": 19.6, "LDA": 18.7, "HSE06": 18.5}, {"member": "ZrO2", "r²SCAN+rVV10": 20.8, "r²SCAN": 21.2, "PBEsol": 21.6, "LDA": 20.3, "HSE06": 20.3}], "agreement": {"margin": 0.2, "all methods": {"on_each_member's_sign": {"agree": 3, "disagree": 0}, "on_each_pair's_order": {"agree": 3, "disagree": 0}}, "r²SCAN against r²SCAN+rVV10": {"on_each_member's_sign": {"agree": 3, "disagree": 0}, "on_each_pair's_order": {"agree": 3, "disagree": 0}, "mean_difference": 0.467, "mean_absolute_difference_as_percent_of_the_mean_size": 2.4, "mean_absolute_difference_in_changes_between_members_as_percent_of_their_mean_size": 4.8}, "PBEsol against r²SCAN+rVV10": {"on_each_member's_sign": {"agree": 3, "disagree": 0}, "on_each_pair's_order": {"agree": 3, "disagree": 0}, "mean_difference": 0.867, "mean_absolute_difference_as_percent_of_the_mean_size": 4.4, "mean_absolute_difference_in_changes_between_members_as_percent_of_their_mean_size": 4.8}, "LDA against r²SCAN+rVV10": {"on_each_member's_sign": {"agree": 3, "disagree": 0}, "on_each_pair's_order": {"agree": 3, "disagree": 0}, "mean_difference": -0.233, "mean_absolute_difference_as_percent_of_the_mean_size": 1.2, "mean_absolute_difference_in_changes_between_members_as_percent_of_their_mean_size": 23.8}, "HSE06 against r²SCAN+rVV10": {"on_each_member's_sign": {"agree": 3, "disagree": 0}, "on_each_pair's_order": {"agree": 3, "disagree": 0}, "mean_difference": -0.333, "mean_absolute_difference_as_percent_of_the_mean_size": 1.7, "mean_absolute_difference_in_changes_between_members_as_percent_of_their_mean_size": 14.3}}}]}